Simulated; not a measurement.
{"formula": "Na2AgSnBr5", "space_group": "Cmc2_1", "property": "Mössbauer parameters", "of": {"nucleus": "119Sn"}, "method": {"name": "r²SCAN+rVV10", "program": "dft", "known_error": "In our tests its isomer shifts missed 27 measured ones by 0.12 mm/s on average, and its splittings were typically a quarter off, and too large for tin(II)."}, "notes": ["The parameters are for atoms at rest. Velocities are for the γ ray of 23.87 keV. The splitting has the sign of eQVzz, for the excited level's tabulated quadrupole moment Q of −132 mb (Stone, IAEA, INDC(NDS)-0833, 2021).", "The isomer shift is against CaSnO₃ or SnO₂, from the density at the nucleus by a straight line that is fitted to the measured shifts of 27 sites. How well it ranks similar crystals hasn't been tested.", "Spin–orbit coupling is left out, which can move the gradients at and beside Sn. In our tests it moved some heavy elements' by next to nothing, and Bi's in Bi₂Se₃ by over half.", "The remaining notes are on the crystal's structure and ground state.", "r²SCAN+rVV10 puts Cu's and Ag's filled d levels too high, so such a compound's gap is typically 1 to 2 eV too narrow, and can close."], "caution": "The crystal's structure or ground state is in some doubt; see the notes after the results.", "values": {"sites": {"Sn": {"isomer_shift_mm_per_s": 4.21, "quadrupole_splitting_mm_per_s": 0.5, "Vzz_1e21_V_per_m2": -6.03, "asymmetry": 0.14, "Vzz_axis": "towards a neighbouring Br"}}}, "structure": {"cell": {"a": 4.217, "b": 17.643, "c": 14.218}, "sites": [["Na", "4a", 0, 0.089, 0], ["Na", "4a", 0, 0.1238, 0.3931], ["Ag", "4a", 0, 0.4489, 0.2163], ["Sn", "4a", 0, 0.2297, 0.6405], ["Br", "4a", 0, 0.0602, 0.599], ["Br", "4a", 0, 0.2824, 0.2838], ["Br", "4a", 0, 0.2648, -0.0135], ["Br", "4a", 0, 0.3866, 0.6484], ["Br", "4a", 0, 0.5006, 0.8898]], "relaxed_in": "r²SCAN+rVV10", "starting_structure": "a calculated one from the Alexandria database"}, "ground_state": {"method": "r²SCAN+rVV10", "program": "dft", "energy_above_hull_meV_per_atom": 68, "magnetic_order": "none"}, "notes_on_the_results": {"notes": ["By Löwdin's projections, Sn's valence shell holds 1.96 s and 1.50 p electrons, of which the p orbital along the axis of Vzz holds 0.53 electrons, and the two across it 0.49 each on average. These counts move charge from anions to cations, so they compare only between sites with like neighbours, and to about 0.03 electron. In our tests an imbalance of under 0.2 electron followed the gradient poorly. In a few test crystals an s electron was worth about +3.6 mm/s of shift, and a p electron −0.4.", "The remaining notes are on the crystal's structure and ground state.", "The crystal's relaxation moved far from the starting structure."]}, "run_times": {"this_property": ["r²SCAN+rVV10 single point with electric field gradients (18 atoms, 96 k-points): 34 s on 16 vCPUs (Intel Xeon).", "r²SCAN+rVV10 single point (18 atoms, 96 k-points): 51 s on 16 vCPUs (Intel Xeon).", "Together these used 23 vCPU-minutes."]}}